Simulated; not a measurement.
{"formula": "Ba4SnSbO", "space_group": "Cmcm", "property": "Bader charges", "method": {"name": "r²SCAN+rVV10, with Bader's analysis of the density", "program": "our DFT code", "known_error": "In our tests on over 100 crystals, our DFT code's and VASP's mean charges of an element differed by 0.01 e in the median, and by about 0.3 e at most, in perchlorates, where our DFT code's match a calculation with all the electrons."}, "notes": ["Sites are numbered by element in the order of the structure's list, and are given only where an element's atoms differ by 0.05 e or more.", "A Bader charge is not an oxidation state: in a salt it's usually smaller, and in an alloy it also counts how the atoms share the space.", "Our own script averages the atoms' charges, and gives any maximum of the density on a bond between two like atoms of a non-metal or metalloid to those atoms.", "Electrons between the atoms, as in an electride, count as an atom's unless the density has a maximum there.", "The values leave out spin–orbit coupling."], "caution": "The crystal's structure or ground state is in some doubt; see the notes after the results.", "values": {"mean_charges_e": {"Ba": 1.27, "Sn": -1.73, "Sb": -1.89, "O": -1.48}, "charges_of_unlike_sites_e": {"Ba1": 1.29, "Ba2": 1.3, "Ba3": 1.25}, "mean_basin_volumes_Å3": {"Ba": 30.0, "Sn": 59.2, "Sb": 58.2, "O": 17.1}}, "structure": {"cell": {"a": 7.463, "b": 18.299, "c": 7.451}, "sites": [["Ba", "4c", 0, 0.0747, 0.25], ["Ba", "4c", 0, 0.4145, 0.25], ["Ba", "8d", 0.25, 0.25, 0], ["Sn", "4c", 0, 0.6129, 0.25], ["Sb", "4c", 0, 0.8859, 0.25], ["O", "4c", 0, 0.262, 0.25]], "relaxed_in": "r²SCAN+rVV10", "starting_structure": "a calculated one from the Alexandria database"}, "ground_state": {"method": "r²SCAN+rVV10", "program": "our DFT code", "energy_above_hull_meV_per_atom": 82, "magnetic_order": "ferromagnetic", "kind_of_order_is_decided_in_this_method": false}, "notes_on_the_results": {"notes": ["The remaining notes are on the crystal's structure and ground state.", "The magnetic order is undecided, since the lowest states are too close to rank with confidence. DFT often gives a metal weak moments that the real one lacks, so this one's may not be real.", "The moments vanish in a run with spin–orbit coupling, so the magnetic order that is given may exist only without it."]}, "run_times": {"this_property": ["Our DFT code, r²SCAN+rVV10 single point with Bader charges (14 atoms, 200 k-points, spin-polarised): 55 s on 16 vCPUs (AMD EPYC)."]}}